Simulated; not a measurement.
{"formula": "La3Au4Ge4", "space_group": "Immm", "property": "relaxed structure and formation energy", "method": {"name": "r²SCAN", "program": "our DFT code", "known_error": "On alloys and other crystals with few anions or none in our tests, it missed measured formation enthalpies by 0.05 eV per atom and volumes by 1.5% on average."}, "notes": ["A learned potential took the relaxation's first steps, and DFT finished it. No distortion of lower symmetry was looked for, except any that an order of spins or orbitals brings, so the crystal may be unstable against one.", "The values with spin–orbit coupling rest on a further run, with no atom moved. All the others leave it out. In our tests on six compounds, our DFT code and VASP differed by 0.01 eV per atom on average in the coupling's effect on the formation energy.", "The hull is built from a list of measured and predicted phases of these elements, in the same method. Most of those were relaxed by a learned potential and then loosely by DFT, which in a few left the potential's cell as it was.", "In our tests the cohesive energies of 22 transition metals missed by 0.4 eV per atom on average, and a compound carries its elements' errors in proportion.", "The states at the Fermi level are averaged over about 0.1 eV.", "A label such as La1 counts that element's sites, in the structure's order.", "The formation energy is relative to double hcp La, fcc Au and diamond Ge."], "values": {"formation_energy_eV_per_atom": -0.789, "energy_above_hull_meV_per_atom": 41, "cohesive_energy_eV_per_atom": 4.52, "band_gap_eV": 0.0, "states_at_fermi_level_per_eV_per_atom": 0.27, "unenhanced_sommerfeld_coefficient_mJ_per_K2_per_mol_of_atoms": 0.64, "density_g_per_cm3": 10.2, "volume_Å3_per_atom": 22.14, "magnetic_order": "none", "formation_energy_with_spin_orbit_eV_per_atom": -0.799, "band_gap_with_spin_orbit_eV": 0.0, "states_at_fermi_level_with_spin_orbit_per_eV_per_atom": 0.28, "dimensions_of_bonding": 3, "is_polar": false, "nearest_neighbours_Å": {"Ge–Ge": 2.55, "Au–Ge": 2.61, "La–Au": 3.19, "La–Ge": 3.2}, "neighbours": {"La1": "6 Ge (4 at 3.23 and 2 at 3.26 Å) and 8 Au at 3.61 Å", "La2": "6 Au (4 at 3.19 and 2 at 3.38 Å), 6 Ge (2 at 3.20 and 4 at 3.27 Å) and 1 La at 3.95 Å [2 more Ge at 3.80 Å]", "Au": "4 Ge (1 at 2.61, 2 at 2.78 and 1 at 2.83 Å), 1 Au at 2.78 Å and 5 La (2 at 3.19, 1 at 3.38 and 2 at 3.61 Å) [2 more Au at 3.55 Å]", "Ge1": "1 Ge at 2.55 Å, 2 Au at 2.61 Å and 6 La (2 at 3.23 and 4 at 3.27 Å)", "Ge2": "6 Au (4 at 2.78 and 2 at 2.83 Å) and 3 La (2 at 3.20 and 1 at 3.26 Å) [2 more La at 3.80 Å]"}, "lowest_mixture_of_other_formulas": [{"formula": "LaAuGe", "space_group": "P6_3mc", "share_of_atoms": 0.545, "formation_energy_eV_per_atom": -0.977, "structure_is_from": "the Materials Project"}, {"formula": "LaAu2Ge2", "space_group": "I4/mmm", "share_of_atoms": 0.455, "formation_energy_eV_per_atom": -0.643, "structure_is_by_analogy": true}], "energy_above_that_mixture_meV_per_atom": 37}, "structure": {"cell": {"a": 4.539, "b": 7.157, "c": 14.991}, "sites": [["La", "2a", 0, 0, 0], ["La", "4j", 0.5, 0, 0.3682], ["Au", "8l", 0, 0.3056, 0.3372], ["Ge", "4h", 0, 0.1784, 0.5], ["Ge", "4i", 0, 0, 0.2173]], "relaxed_in": "r²SCAN", "before_relaxation": {"source": "a guess, made by putting other elements into a known structure and scaling its cell", "space_group": "Immm", "cell": {"a": 4.527, "b": 7.218, "c": 14.966}, "sites": [["La", "2a", 0, 0, 0], ["La", "4j", 0.5, 0, 0.3696], ["Au", "8l", 0, 0.3058, 0.3327], ["Ge", "4h", 0, 0.1784, 0.5], ["Ge", "4i", 0, 0, 0.2159]]}}, "notes_on_the_results": {"notes": ["The crystal lies 41 meV per atom above another structure of this formula, one from Alexandria in space group C2/m. That structure has a formation energy of −0.829 eV per atom and 22.6 Å³ per atom, and is listed with 11 atoms in its primitive cell. On its own mesh of k-points, that structure's gap is zero in r²SCAN.", "No lower state came from starting with parallel spins."]}, "run_times": {"relaxation_and_ground_state": ["The learned potential PET-MAD, first guess at the structure, which DFT may not use (11 atoms): 13 s on 4 vCPUs (AMD EPYC).", "Our DFT code, r²SCAN single point, 4 runs (11 atoms): from 9 s (135 k-points, light settings) to 1.9 min (135 k-points, spin-polarised, light settings) on 4 vCPUs, summing to 4.1 min.", "Our DFT code, r²SCAN single point (11 atoms, 432 k-points): 7 s on 16 vCPUs (AMD EPYC).", "Our DFT code, r²SCAN relaxation (11 atoms, 160 k-points, 5 steps): 21 s on 16 vCPUs (AMD EPYC).", "Our DFT code, r²SCAN single point with band energies (11 atoms, 192 k-points, bands at 175 k-points): 25 s on 16 vCPUs (Intel Xeon).", "Our DFT code, r²SCAN single point with density of states (11 atoms, 80 k-points, 640-point k-mesh for the density of states): 18 s on 16 vCPUs (AMD EPYC).", "Our DFT code, r²SCAN+SOC single point with density of states (11 atoms, 80 k-points, 640-point k-mesh for the density of states): 2.2 min on 16 vCPUs (AMD EPYC).", "Together these used 71 vCPU-minutes."]}}